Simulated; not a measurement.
{"formula": "BaCaGa4O8", "space_group": "P-31m", "property": "elastic stiffness", "method": {"name": "r²SCAN, from the stresses under strains of about 1% with the atoms relaxed, at 0 K", "program": "dft", "known_error": "In our tests of r²SCAN on semiconductors and insulators without moments, the bulk modulus was typically 6% from the measured one (167 crystals), and the shear modulus 4%, mostly too high (57)."}, "notes": ["The constants are the independent ones, in Voigt's notation, with x along a and y in the plane of a and b.", "The first three moduli are a polycrystal's, as Hill's means of Reuss's and Voigt's bounds, and they give the sound speeds and the Debye temperature. The hydrostatic bulk modulus is a single crystal's, in the limit of zero pressure. The minimum conductivity is Cahill's estimate of what vibrations alone would carry in the same solid fully disordered, at high temperature, and isn't the crystal's.", "An elastically stable crystal can still have unstable vibrations.", "The remaining notes are on the crystal's structure and ground state.", "The gap in r²SCAN is typically 20 to 30% too narrow, by our tests."], "values": {"bulk_modulus_GPa": 110, "shear_modulus_GPa": 49.0, "young_modulus_GPa": 128, "poisson_ratio": 0.31, "elastically_stable": true, "elastic_constants_GPa": {"C11": 196, "C12": 106, "C13": 62.4, "C33": 156, "C44": 48.7, "C15": 4.9}, "density_g_per_cm3": 5.07, "hydrostatic_bulk_modulus_GPa": 108, "bulk_modulus_bounds_GPa": [108, 112], "shear_modulus_bounds_GPa": [48.3, 49.7], "universal_anisotropy_index": 0.18, "bulk_over_shear_modulus": 2.24, "young_moduli_along_x_y_z_GPa": [132, 132, 130], "linear_compressibilities_along_x_y_z_per_TPa": [2.38, 2.38, 4.51], "longitudinal_sound_speed_km_per_s": 5.88, "transverse_sound_speed_km_per_s": 3.11, "mean_sound_speed_km_per_s": 3.48, "debye_temperature_K": 433, "minimum_lattice_thermal_conductivity_W_per_m_K": 1.2}, "structure": {"cell": {"a": 5.346, "c": 7.74}, "sites": [["Ba", "1a", 0, 0, 0], ["Ca", "1b", 0, 0, 0.5], ["Ga", "4h", "1/3", "2/3", 0.2363], ["O", "2c", "1/3", "2/3", 0], ["O", "6k", 0.3378, 0, 0.3039]], "relaxed_in": "r²SCAN", "starting_structure": "a calculated one from the Open Quantum Materials Database"}, "ground_state": {"method": "r²SCAN", "program": "dft", "energy_above_hull_meV_per_atom": 0, "magnetic_order": "none"}, "run_times": {"this_property": ["r²SCAN relaxation in a fixed cell for the elastic constants, 5 runs (14 atoms, 144 k-points): from 6 s (1 step) to 17 s (5 steps) on 16 vCPUs (AMD EPYC), summing to 69 s."]}}